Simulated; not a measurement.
{"formula": "V2CuAl", "space_group": "I4/mmm", "property": "plasma frequency and Fermi velocity", "method": {"name": "r²SCAN", "program": "The DFT code and BoltzTraP2 26.3.1", "known_error": "In our tests on 28 metals, its plasma frequencies missed the measured ones by 13% in the median and were mostly too high, most of all in the magnets Fe and FeSn, at 1.7 and 2.6 times the measured."}, "notes": ["BoltzTraP2 interpolated the bands from 330 irreducible k-points. The sums over the Fermi surface are at 300 K, without spin–orbit coupling. The plasma frequency is Drude's, unscreened. All electrons are taken to have one mean free path λ, which isn't calculated. Correlations that make electrons heavier are left out.", "These are the figures of the magnetic order that is given, and can change much with that order.", "The remaining notes are on the crystal's structure and ground state.", "r²SCAN can give a metal moments that are too large, or that the real one lacks, and can choose the wrong order."], "values": {"plasma_frequency_eV": 3.69, "rms_fermi_velocity_1e5_m_per_s": 3.72, "resistivity_times_mean_free_path_1e-16_ohm_m2": 14.2, "lowest_plasma_frequency_eV": 3.37, "highest_plasma_frequency_eV": 3.84, "resistivity_times_mean_free_path_along_best_axis_1e-16_ohm_m2": 14.0, "resistivity_times_mean_free_path_along_worst_axis_1e-16_ohm_m2": 14.8}, "structure": {"cell": {"a": 3.599, "c": 8.298}, "sites": [["V", "4d", 0, 0.5, 0.25], ["Cu", "2a", 0, 0, 0], ["Al", "2b", 0, 0, 0.5]], "relaxed_in": "r²SCAN", "starting_structure": "a calculated one from the Alexandria database"}, "ground_state": {"method": "r²SCAN", "program": "dft", "energy_above_hull_meV_per_atom": 13, "magnetic_order": "antiferromagnetic"}, "notes_on_the_results": {"notes": ["The plasma frequency is 3.84 eV in the ab plane and 3.37 along c, with a root mean square of 3.69. On their own k-mesh, these sums have 0.51 states per eV and atom at the Fermi level.", "The resistivity times λ is 14.0 × 10⁻¹⁶ Ω m² in the ab plane and 14.8 along c, with a harmonic mean of 14.2."]}, "run_times": {"this_property": ["r²SCAN single point with band energies, 3 runs (4 atoms, 4,000 k-points, spin-polarised): from 11 s (bands at 330 k-points) to 26 s (bands at 153 k-points) on 16 vCPUs, summing to 59 s.", "BoltzTraP2, band interpolation and Boltzmann transport, 2 runs (4 atoms, 6 bands): 5 s (153 irreducible k-points) and 5 s (330 irreducible k-points) on 4 vCPUs (AMD EPYC).", "Together these used 16 vCPU-minutes."]}}